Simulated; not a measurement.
{"formula": "La6RuZn2", "space_group": "Amm2", "property": "optical response and colour of a metal", "method": {"name": "r²SCAN", "program": "dft", "known_error": "In our tests on 21 metals, its reflectance near 633 nm missed the measured one by 4 percentage points in the median, but by 19 to 28 in copper, TiN and AuAl₂, and in an earlier test by 38 in VN."}, "notes": ["The spectrum is that of independent particles, without local fields or spin–orbit coupling. The free electrons' damping isn't calculated, but taken as 0.1 eV. The transitions between bands are smeared by 0.1 eV, and their lifetimes, which would smooth peaks and dips, are left out.", "A reflectance is a flat surface's at normal incidence, and the colour is that of its mirror reflection in daylight. They and ε are means over polarisations. The film is free-standing and has that mean ε, and the sunlight is AM1.5G. The sphere is far smaller than the wavelength, and a value for a range is a mean over photon energy.", "r²SCAN misplaces the f levels of La, so the transitions from or to them are unreliable.", "The lowest plasmon is taken as the first energy at which ε₁ rises through zero with an ε₂ under 2, or under 5 if that zero is sharp. The strongest peak of energy loss can lie far higher. Over 8 eV ε₁ often grazes zero, so the plasmon can be many eV wide, and another zero could have counted. Its energy hasn't been tested against measurement."], "structure": {"cell": {"a": 3.967, "b": 15.358, "c": 8.608}, "sites": [["La", "2a", 0, 0, 0], ["La", "2b", 0.5, 0, 0.3459], ["La", "4d", 0, 0.2016, 0.3702], ["La", "4e", 0.5, 0.1223, 0.6942], ["Ru", "2a", 0, 0, 0.6336], ["Zn", "4e", 0.5, 0.1652, 0.0758]], "relaxed_in": "r²SCAN", "starting_structure": "a calculated one from the Alexandria database"}, "values": {"unscreened_plasma_energy_of_free_electrons_eV": 1.99, "least_unscreened_plasma_energy_over_polarisations_eV": 1.43, "polarisation_of_plasmon_and_onset": "along a", "lowest_plasmon_eV": 11.34, "interband_onset_eV": null, "reflectance_percent": {"450 nm": 61, "550 nm": 61, "633 nm": 64, "650 nm": 65}, "permittivity_at_633_nm": {"ε1": -9.7, "ε2": 20}, "interband_ε2": {"0.5 eV": 104, "0.75 eV": 80, "1 eV": 57, "1.25 eV": 41, "1.5 eV": 33, "2 eV": 20, "3 eV": 11, "5 eV": 5.8}, "plasmonic_quality_−ε1/ε2_at_633_nm": 0.48, "colour_CIELAB": {"L*": 83, "a*": 1, "b*": 1, "C*": 2}, "sunlight_absorbed_by_an_opaque_piece_percent": 33, "daylight_through_a_10_nm_film_percent": 23, "width_of_hyperbolic_range_eV": 0.0, "absorption_of_a_small_sphere_in_water_um2_per_um3": {"400 to 700 nm": 16, "700 to 1350 nm": 3.8}, "mean_interband_ε2_from_800_to_2500_nm": 59}, "ground_state": {"method": "r²SCAN", "program": "dft", "energy_above_hull_meV_per_atom": 54, "magnetic_order": "none"}, "notes_on_the_results": {"notes": ["The free electrons' plasma energy is 1.99 eV (2.6 along a, 1.4 along b and 1.8 along c). The plasmon is given for light polarised along a, where the crystal conducts best. With the transitions between bands, the lowest plasmon lies at 11.34 eV, where that polarisation's ε₁ rises through zero and ε₂, with the free electrons' part, is 0.60.", "For light polarised along a, the ε₂ of the transitions between bands is already over 1 at 0.3 eV, the lowest energy that is looked at, so no onset is given. A clear window, in which it stays under 1 just above the plasmon, is looked for only where the plasmon lies under 5 eV.", "At 633 nm, depending on the polarisation, it reflects 69% along a, 62% along b and 62% along c, a contrast of 7 points.", "The absorption of a small sphere of it in water has no strong, clear peak between 0.5 and 5 eV, but rises to 93 μm² per μm³ by 5 eV. The sphere's plasmon needs ε₁ near −3.5 and a small ε₂.", "From 0.3 eV, the lowest energy that is looked at, to 0.79 eV, ε₁ is negative for one polarisation and positive for another. But to count as hyperbolic it has to be larger in size than ε₂ in both, and no such range is 0.05 eV wide. Within that stretch it comes nearest at 0.60 eV, where ε is −21 + 104i along a, 17 + 88i along b and −0.20 + 82i along c."]}, "run_times": {"this_property": ["r²SCAN single point with independent-particle optics (9 atoms, 210 k-points, 105-point k-mesh for the optics, 204 bands, k·p interpolation between the k-points): 2.6 min on 4 vCPUs (Intel Xeon)."]}}